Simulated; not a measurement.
{"formula": "AgInCr4S8", "space_group": "F-43m", "property": "magnetocrystalline anisotropy and orbital moments", "method": {"name": "r²SCAN with spin–orbit coupling, by second variation with a local stand-in for r²SCAN's exchange–correlation kernel in the spins' response", "program": "dft", "known_error": "We haven't tested its orbital moments against measurements."}, "notes": ["The crystal and its order are cubic, so to second order in the coupling no direction is favoured. The fourth-order constant that is left isn't calculated.", "Orbital moments are means over a site's atoms, within atomic spheres, in second variation, and positive where parallel to the atom's spin.", "The finest k-mesh has 64 points, with 150 empty bands and a smearing of 0.05 eV.", "An element's sites are numbered as they come in the structure.", "The remaining notes are on the crystal's structure and ground state.", "r²SCAN can choose the wrong magnetic order, or give one to a crystal that really has none."], "caution": "The crystal's structure or ground state is in some doubt; see the notes after the results.", "values": {"anisotropy_constant_MJ_per_m3": null, "spin_magnetisation_T": 0.52, "orbital_moments_μB": {"spins along a": {"Ag": 0.005, "Cr": -0.02}}}, "structure": {"cell": {"a": 10.245}, "sites": [["Ag", "4a", 0, 0, 0], ["In", "4c", 0.25, 0.25, 0.25], ["Cr", "16e", 0.6291, 0.6291, 0.6291], ["S", "16e", 0.3891, 0.3891, 0.3891], ["S", "16e", 0.8606, 0.8606, 0.8606]], "relaxed_in": "r²SCAN", "starting_structure": "a calculated one from the Materials Project"}, "ground_state": {"method": "r²SCAN", "program": "dft", "energy_above_hull_meV_per_atom": 0, "magnetic_order": "ferromagnetic"}, "notes_on_the_results": {"notes": ["Spin–orbit coupling is added to the collinear state by second variation. In r²SCAN the spin moments within atomic spheres are Cr 2.78, S1 −0.05, S2 −0.09 μB. Without spin–orbit coupling, and on a rough k-mesh, the gap is about 0.7 eV.", "The remaining notes are on the crystal's structure and ground state.", "The gap depends on the magnetic order: on the k-points of the final runs in r²SCAN, an order with opposed spins at +5.1 meV per Cr has a gap about 0.7 eV wider than the given order's.", "Without a U, the gap in r²SCAN of a compound with moments on an open d shell can be several times too narrow."]}, "run_times": {"this_property": ["r²SCAN single point with force-theorem magnetic anisotropy (14 atoms, 4×4×4 k-mesh, spin-polarised): 81 s on 4 vCPUs (AMD EPYC)."]}}